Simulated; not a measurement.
{"material": "amorphous Dy₂Zn₂O₅ on GaN", "family": "amorphous insulators on GaN and silicon carbide", "design": {"channel": "GaN", "host": "Zn", "guest": "Dy", "share": 0.5, "nitrogen": 0}, "what": "one periodic stack of amorphous Dy₂Zn₂O₅ and GaN(0001), with two interfaces", "formula": "Dy26Ga120Zn26H18N120O74", "method": "Quenched from the melt with the learned potential PET-MAD, and partly relaxed in r²SCAN (our DFT code) with the channel's inner planes held. The barriers use this stack's line-up, HSE06 edges for the channel, and dielectric-dependent PBE0 edges for the vibrating glass. The channel is two mirrored halves, whose backs are capped with hydrogen and face each other across a gap.", "check_against_measurements": {"summary": "Barriers for holes were compared with 18 photoemission values from three groups, mostly of simple oxides on GaN. A change of insulator within one group's values was 0.63 eV off, against 1.03 eV for predicting no change, but among the metal oxides alone it was hardly better than predicting no change. Barriers for electrons failed the same check (1.6 eV off, no better than no change), and oxynitrides, the interface's own dipole and the other properties are unchecked.", "properties": {"barrier for holes": {"bar": "missed, with an error in a change of 0.63 eV, where 0.5 was allowed and predicting no change gives 1.03", "least_change_taken_as_resolved": "0.65 eV"}}, "failed": {"barrier for electrons": "an error in a change of 1.63 eV, against a bar of 0.50 and 1.60 for predicting no change"}}, "known_limit": "Against 12 measured cases on GaN and SiC, ten of this method's conduction edges were within about 0.8 eV, as often high as low. MgO's was about 3 eV too low, and that of an oxide of Al and Ti 1.5 eV too high. So a change in the barrier for electrons between insulators was no better than predicting none. Where our DFT code holds a lanthanide's 4f shell in the core, it uses pslibrary's PAW files with an added f projector. That projector was set by agreement with VASP, so a repeat in VASP isn't wholly independent.", "caveats": ["The learned potential treated Dy as Y. DFT has Dy with its 4f shell in the core, so the edges leave out any 4f levels.", "By our own rule, a cell is partly crystallised if its cations' strongest Bragg peak is over half a perfect crystal's. Glassy ones have 0.15 to 0.4 of it, and some lie between.", "The hybrid's gaps of these glasses can miss those of real films by about 2 eV either way. Silica's is 9.9 eV against a measured 8.9 (Afanas'ev and Stesmans, 2000), and MgO's barriers on GaN are 2.3 eV for holes and 0.1 for electrons, against a measured 1.2 and 2.8 (Supardan and colleagues, 2019)."], "against_photoemission": "This very pair wasn't compared. In the check's ZnO on GaN, the barrier for holes is 0.71 eV below one group's measured value. This design may miss by another amount.", "quench_ps": 14.4, "partly_crystallised": false, "strongest_bragg_peak_of_the_cations": 0.395, "barriers_ev": {"electrons": 0.261, "holes": 0.946}, "r2scan_gap_at_one_k_point_ev": 2.142, "largest_force_left_ev_angstrom": 0.063, "structure_from_learned_potential": {"lattice_angstrom": [[9.567, 5.524, 0.0], [-9.567, 5.524, 0.0], [0.0, 0.0, 47.06]], "sites_fractional": [["Ga", 0.9946, 0.4956, 0.5983], ["Ga", 0.1703, 0.8327, 0.5989], ["Ga", 0.9976, 0.9982, 0.5969], ["Ga", 0.1643, 0.3355, 0.5958], ["Ga", 0.3288, 0.6611, 0.5988], ["Ga", 0.3325, 0.1685, 0.5954], ["Ga", 0.498, 0.5016, 0.5935], ["Ga", 0.6629, 0.8309, 0.5974], ["Ga", 0.5034, 0.0007, 0.5952], ["Ga", 0.6658, 0.3345, 0.5942], ["Ga", 0.8374, 0.6668, 0.5969], ["Ga", 0.8334, 0.1678, 0.5951], ["N", 0.1643, 0.664, 0.5845], ["N", 0.3335, 0.0004, 0.5833], ["N", 0.1633, 0.1653, 0.583], ["N", 0.3309, 0.5013, 0.5819], ["N", 0.4961, 0.8277, 0.5834], ["N", 0.4977, 0.3335, 0.5816], ["N", 0.6703, 0.6693, 0.583], ["N", 0.8303, 0.9963, 0.5833], ["N", 0.6669, 0.1676, 0.5815], ["N", 0.834, 0.5014, 0.5823], ["N", 0.0042, 0.8349, 0.5837], ["N", 0.9987, 0.3344, 0.582], ["Ga", 0.1664, 0.6662, 0.5423], ["Ga", 0.3328, 0.9995, 0.5415], ["Ga", 0.166, 0.1665, 0.5413], ["Ga", 0.3325, 0.5007, 0.5408], ["Ga", 0.4991, 0.8316, 0.5416], ["Ga", 0.4996, 0.333, 0.5404], ["Ga", 0.6681, 0.6678, 0.5412], ["Ga", 0.8329, 0.9991, 0.5414], ["Ga", 0.6667, 0.1667, 0.5405], ["Ga", 0.8343, 0.5007, 0.5411], ["Ga", 0.0012, 0.8337, 0.5418], ["Ga", 1.0, 0.3342, 0.541], ["N", 0.0, 0.5, 0.5274], ["N", 0.1667, 0.8333, 0.5274], ["N", 0.0, 0.0, 0.5274], ["N", 0.1667, 0.3333, 0.5274], ["N", 0.3333, 0.6667, 0.5274], ["N", 0.3333, 0.1667, 0.5274], ["N", 0.5, 0.5, 0.5274], ["N", 0.6667, 0.8333, 0.5274], ["N", 0.5, 0.0, 0.5274], ["N", 0.6667, 0.3333, 0.5274], ["N", 0.8333, 0.6667, 0.5274], ["N", 0.8333, 0.1667, 0.5274], ["Ga", 0.0, 0.5, 0.4858], ["Ga", 0.1667, 0.8333, 0.4858], ["Ga", 0.0, 0.0, 0.4858], ["Ga", 0.1667, 0.3333, 0.4858], ["Ga", 0.3333, 0.6667, 0.4858], ["Ga", 0.3333, 0.1667, 0.4858], ["Ga", 0.5, 0.5, 0.4858], ["Ga", 0.6667, 0.8333, 0.4858], ["Ga", 0.5, 0.0, 0.4858], ["Ga", 0.6667, 0.3333, 0.4858], ["Ga", 0.8333, 0.6667, 0.4858], ["Ga", 0.8333, 0.1667, 0.4858], ["N", 0.1667, 0.6667, 0.4722], ["N", 0.3333, 1.0, 0.4722], ["N", 0.1667, 0.1667, 0.4722], ["N", 0.3333, 0.5, 0.4722], ["N", 0.5, 0.8333, 0.4722], ["N", 0.5, 0.3333, 0.4722], ["N", 0.6667, 0.6667, 0.4722], ["N", 0.8333, 1.0, 0.4722], ["N", 0.6667, 0.1667, 0.4722], ["N", 0.8333, 0.5, 0.4722], ["N", 0.0, 0.8333, 0.4722], ["N", 1.0, 0.3333, 0.4722], ["Ga", 0.1667, 0.6667, 0.4306], ["Ga", 0.3333, 1.0, 0.4306], ["Ga", 0.1667, 0.1667, 0.4306], ["Ga", 0.3333, 0.5, 0.4306], ["Ga", 0.5, 0.8333, 0.4306], ["Ga", 0.5, 0.3333, 0.4306], ["Ga", 0.6667, 0.6667, 0.4306], ["Ga", 0.8333, 1.0, 0.4306], ["Ga", 0.6667, 0.1667, 0.4306], ["Ga", 0.8333, 0.5, 0.4306], ["Ga", 0.0, 0.8333, 0.4306], ["Ga", 1.0, 0.3333, 0.4306], ["N", 0.0, 0.5, 0.417], ["N", 0.1667, 0.8333, 0.417], ["N", 0.0, 0.0, 0.417], ["N", 0.1667, 0.3333, 0.417], ["N", 0.3333, 0.6667, 0.417], ["N", 0.3333, 0.1667, 0.417], ["N", 0.5, 0.5, 0.417], ["N", 0.6667, 0.8333, 0.417], ["N", 0.5, 0.0, 0.417], ["N", 0.6667, 0.3333, 0.417], ["N", 0.8333, 0.6667, 0.417], ["N", 0.8333, 0.1667, 0.417], ["Ga", 0.0, 0.5, 0.3755], ["Ga", 0.1667, 0.8333, 0.3755], ["Ga", 0.0, 0.0, 0.3755], ["Ga", 0.1667, 0.3333, 0.3755], ["Ga", 0.3333, 0.6667, 0.3755], ["Ga", 0.3333, 0.1667, 0.3755], ["Ga", 0.5, 0.5, 0.3755], ["Ga", 0.6667, 0.8333, 0.3755], ["Ga", 0.5, 0.0, 0.3755], ["Ga", 0.6667, 0.3333, 0.3755], ["Ga", 0.8333, 0.6667, 0.3755], ["Ga", 0.8333, 0.1667, 0.3755], ["N", 0.1667, 0.6667, 0.3619], ["N", 0.3333, 1.0, 0.3619], ["N", 0.1667, 0.1667, 0.3619], ["N", 0.3333, 0.5, 0.3619], ["N", 0.5, 0.8333, 0.3619], ["N", 0.5, 0.3333, 0.3619], ["N", 0.6667, 0.6667, 0.3619], ["N", 0.8333, 1.0, 0.3619], ["N", 0.6667, 0.1667, 0.3619], ["N", 0.8333, 0.5, 0.3619], ["N", 0.0, 0.8333, 0.3619], ["N", 1.0, 0.3333, 0.3619], ["H", 0.3333, 1.0, 0.3402], ["H", 0.1667, 0.1667, 0.3402], ["H", 0.3333, 0.5, 0.3402], ["H", 0.5, 0.8333, 0.3402], ["H", 0.6667, 0.6667, 0.3402], ["H", 0.6667, 0.1667, 0.3402], ["H", 0.8333, 0.5, 0.3402], ["H", 0.0, 0.8333, 0.3402], ["H", 1.0, 0.3333, 0.3402], ["Ga", 0.0011, 0.4969, 0.997], ["Ga", 0.1694, 0.8326, 0.9979], ["Ga", 0.0017, 0.0003, 0.0003], ["Ga", 0.1681, 0.3322, 0.9999], ["Ga", 0.3347, 0.6657, 0.9993], ["Ga", 0.3347, 0.1655, 0.0001], ["Ga", 0.5014, 0.5003, 0.9996], ["Ga", 0.6734, 0.8331, 0.0017], ["Ga", 0.5019, 0.9949, 0.0032], ["Ga", 0.6706, 0.3316, 0.0024], ["Ga", 0.8364, 0.6627, 0.0007], ["Ga", 0.8361, 0.1667, 0.9994], ["N", 0.1671, 0.6653, 0.0118], ["N", 0.333, 0.9968, 0.0138], ["N", 0.1687, 0.166, 0.0136], ["N", 0.335, 0.5002, 0.0132], ["N", 0.5022, 0.8269, 0.0142], ["N", 0.5013, 0.3334, 0.0134], ["N", 0.6702, 0.6646, 0.014], ["N", 0.837, 0.0016, 0.0141], ["N", 0.6692, 0.164, 0.0146], ["N", 0.839, 0.4985, 0.0138], ["N", 0.0035, 0.8328, 0.0128], ["N", 0.0013, 0.3339, 0.0131], ["Ga", 0.1662, 0.6663, 0.0542], ["Ga", 0.3323, 0.9992, 0.0552], ["Ga", 0.167, 0.1668, 0.0551], ["Ga", 0.3337, 0.5002, 0.0548], ["Ga", 0.5, 0.8316, 0.0556], ["Ga", 0.4998, 0.3335, 0.0551], ["Ga", 0.6671, 0.666, 0.0553], ["Ga", 0.8341, 0.0008, 0.0554], ["Ga", 0.6677, 0.1665, 0.0557], ["Ga", 0.8351, 0.5002, 0.0552], ["Ga", 0.001, 0.8335, 0.0547], ["Ga", 0.0, 0.3339, 0.0546], ["N", 0.0, 0.5, 0.0688], ["N", 0.1667, 0.8333, 0.0688], ["N", 0.0, 0.0, 0.0688], ["N", 0.1667, 0.3333, 0.0688], ["N", 0.3333, 0.6667, 0.0688], ["N", 0.3333, 0.1667, 0.0688], ["N", 0.5, 0.5, 0.0688], ["N", 0.6667, 0.8333, 0.0688], ["N", 0.5, 0.0, 0.0688], ["N", 0.6667, 0.3333, 0.0688], ["N", 0.8333, 0.6667, 0.0688], ["N", 0.8333, 0.1667, 0.0688], ["Ga", 0.0, 0.5, 0.1104], ["Ga", 0.1667, 0.8333, 0.1104], ["Ga", 0.0, 0.0, 0.1104], ["Ga", 0.1667, 0.3333, 0.1104], ["Ga", 0.3333, 0.6667, 0.1104], ["Ga", 0.3333, 0.1667, 0.1104], ["Ga", 0.5, 0.5, 0.1104], ["Ga", 0.6667, 0.8333, 0.1104], ["Ga", 0.5, 0.0, 0.1104], ["Ga", 0.6667, 0.3333, 0.1104], ["Ga", 0.8333, 0.6667, 0.1104], ["Ga", 0.8333, 0.1667, 0.1104], ["N", 0.1667, 0.6667, 0.124], ["N", 0.3333, 1.0, 0.124], ["N", 0.1667, 0.1667, 0.124], ["N", 0.3333, 0.5, 0.124], ["N", 0.5, 0.8333, 0.124], ["N", 0.5, 0.3333, 0.124], ["N", 0.6667, 0.6667, 0.124], ["N", 0.8333, 1.0, 0.124], ["N", 0.6667, 0.1667, 0.124], ["N", 0.8333, 0.5, 0.124], ["N", 0.0, 0.8333, 0.124], ["N", 1.0, 0.3333, 0.124], ["Ga", 0.1667, 0.6667, 0.1656], ["Ga", 0.3333, 1.0, 0.1656], ["Ga", 0.1667, 0.1667, 0.1656], ["Ga", 0.3333, 0.5, 0.1656], ["Ga", 0.5, 0.8333, 0.1656], ["Ga", 0.5, 0.3333, 0.1656], ["Ga", 0.6667, 0.6667, 0.1656], ["Ga", 0.8333, 1.0, 0.1656], ["Ga", 0.6667, 0.1667, 0.1656], ["Ga", 0.8333, 0.5, 0.1656], ["Ga", 0.0, 0.8333, 0.1656], ["Ga", 1.0, 0.3333, 0.1656], ["N", 0.0, 0.5, 0.1792], ["N", 0.1667, 0.8333, 0.1792], ["N", 0.0, 0.0, 0.1792], ["N", 0.1667, 0.3333, 0.1792], ["N", 0.3333, 0.6667, 0.1792], ["N", 0.3333, 0.1667, 0.1792], ["N", 0.5, 0.5, 0.1792], ["N", 0.6667, 0.8333, 0.1792], ["N", 0.5, 0.0, 0.1792], ["N", 0.6667, 0.3333, 0.1792], ["N", 0.8333, 0.6667, 0.1792], ["N", 0.8333, 0.1667, 0.1792], ["Ga", 0.0, 0.5, 0.2208], ["Ga", 0.1667, 0.8333, 0.2208], ["Ga", 0.0, 0.0, 0.2208], ["Ga", 0.1667, 0.3333, 0.2208], ["Ga", 0.3333, 0.6667, 0.2208], ["Ga", 0.3333, 0.1667, 0.2208], ["Ga", 0.5, 0.5, 0.2208], ["Ga", 0.6667, 0.8333, 0.2208], ["Ga", 0.5, 0.0, 0.2208], ["Ga", 0.6667, 0.3333, 0.2208], ["Ga", 0.8333, 0.6667, 0.2208], ["Ga", 0.8333, 0.1667, 0.2208], ["N", 0.1667, 0.6667, 0.2344], ["N", 0.3333, 1.0, 0.2344], ["N", 0.1667, 0.1667, 0.2344], ["N", 0.3333, 0.5, 0.2344], ["N", 0.5, 0.8333, 0.2344], ["N", 0.5, 0.3333, 0.2344], ["N", 0.6667, 0.6667, 0.2344], ["N", 0.8333, 1.0, 0.2344], ["N", 0.6667, 0.1667, 0.2344], ["N", 0.8333, 0.5, 0.2344], ["N", 0.0, 0.8333, 0.2344], ["N", 1.0, 0.3333, 0.2344], ["H", 0.3333, 1.0, 0.256], ["H", 0.1667, 0.1667, 0.256], ["H", 0.3333, 0.5, 0.256], ["H", 0.5, 0.8333, 0.256], ["H", 0.6667, 0.6667, 0.256], ["H", 0.6667, 0.1667, 0.256], ["H", 0.8333, 0.5, 0.256], ["H", 0.0, 0.8333, 0.256], ["H", 1.0, 0.3333, 0.256], ["O", 0.8741, 0.4687, 0.7833], ["Zn", 0.1376, 0.0284, 0.8248], ["Zn", 0.4768, 0.8287, 0.6533], ["O", 0.8547, 0.6967, 0.7582], ["Dy", 0.8896, 0.6468, 0.8108], ["O", 0.3723, 0.0384, 0.8069], ["O", 0.1323, 0.3994, 0.7795], ["Zn", 0.0068, 0.8702, 0.7634], ["O", 0.7799, 0.0679, 0.6903], ["O", 0.9728, 0.4773, 0.6372], ["O", 0.2617, 0.4761, 0.8426], ["O", 0.4702, 0.1312, 0.8629], ["O", 0.5739, 0.1944, 0.6865], ["Dy", 0.6191, 0.5567, 0.7618], ["Dy", 0.2577, 0.8184, 0.7944], ["Zn", 0.9272, 0.2403, 0.712], ["Dy", 0.7868, 0.2918, 0.6607], ["O", 0.2068, 0.9949, 0.6904], ["Zn", 0.5165, 0.6808, 0.9456], ["Zn", 0.5103, 0.3472, 0.6495], ["O", 0.5875, 0.1225, 0.9174], ["Zn", 0.9936, 0.913, 0.881], ["O", 0.2666, 0.2179, 0.8138], ["O", 0.3364, 0.6688, 0.9585], ["O", 0.3678, 0.3233, 0.7383], ["O", 0.2547, 0.5426, 0.6999], ["O", 0.4787, 0.4165, 0.8657], ["Dy", 0.0012, 0.6585, 0.9262], ["O", 0.6062, 0.7102, 0.8573], ["O", 0.5311, 0.4568, 0.6844], ["Dy", 0.0517, 0.1806, 0.9289], ["Dy", 0.7093, 0.5899, 0.8745], ["Dy", 0.2422, 0.8553, 0.7228], ["O", 0.6746, 0.3284, 0.9632], ["Zn", 0.0665, 0.5206, 0.7882], ["O", 0.166, 0.3335, 0.9613], ["O", 0.5141, 0.9969, 0.6338], ["O", 0.684, 0.9067, 0.7444], ["O", 0.325, 0.6501, 0.6396], ["Dy", 0.4944, 0.2897, 0.8317], ["Dy", 0.0223, 0.8417, 0.6654], ["Dy", 0.3305, 0.46, 0.6661], ["O", 0.1237, 0.048, 0.9074], ["O", 0.1737, 0.9968, 0.7466], ["O", 0.0083, 0.0613, 0.8511], ["Dy", 0.8049, 0.8879, 0.8274], ["Zn", 0.6167, 0.8516, 0.8809], ["Dy", 0.9212, 0.5593, 0.7329], ["Zn", 0.3222, 0.4195, 0.8781], ["O", 0.4097, 0.8841, 0.6901], ["O", 0.8366, 0.1638, 0.9601], ["O", 0.654, 0.8268, 0.6391], ["Zn", 0.8687, 0.0935, 0.7616], ["O", 0.8922, 0.771, 0.8505], ["O", 0.9631, 0.3233, 0.8453], ["O", 0.7843, 0.1949, 0.7447], ["Zn", 0.8201, 0.3553, 0.8331], ["Zn", 0.1816, 0.4941, 0.9413], ["O", 0.4356, 0.5905, 0.7679], ["O", 0.0051, 0.4948, 0.9566], ["Dy", 0.6787, 0.6543, 0.6599], ["O", 0.9399, 0.4085, 0.6971], ["O", 0.1971, 0.7211, 0.9005], ["O", 0.1223, 0.6846, 0.7579], ["O", 0.1869, 0.4156, 0.9029], ["Zn", 0.8439, 0.8209, 0.9449], ["O", 0.5435, 0.3674, 0.7878], ["Dy", 0.3446, 0.1705, 0.7708], ["Zn", 0.5283, 0.3148, 0.7128], ["Zn", 0.7836, 0.9107, 0.7123], ["Dy", 0.1156, 0.5368, 0.8682], ["O", 0.6732, 0.4256, 0.9091], ["O", 0.4063, 0.8778, 0.7533], ["O", 0.5033, 0.9831, 0.9645], ["O", 0.4944, 0.1507, 0.7431], ["O", 0.66, 0.3386, 0.633], ["O", 0.1721, 0.3433, 0.6343], ["Zn", 0.1726, 0.1258, 0.7152], ["Zn", 0.889, 0.1489, 0.8668], ["O", 0.8381, 0.6509, 0.9613], ["Zn", 0.554, 0.2488, 0.8931], ["O", 0.5149, 0.5196, 0.9601], ["O", 0.0019, 0.997, 0.9606], ["O", 0.9918, 0.001, 0.6379], ["O", 0.6904, 0.8391, 0.9619], ["Dy", 0.3834, 0.0378, 0.6613], ["O", 0.0929, 0.6306, 0.8235], ["O", 0.834, 0.1663, 0.6336], ["O", 0.3385, 0.1528, 0.9608], ["O", 0.868, 0.7545, 0.9082], ["O", 0.4996, 0.5092, 0.6324], ["O", 0.4293, 0.7989, 0.8165], ["O", 0.7406, 0.4694, 0.841], ["O", 0.8506, 0.6818, 0.6363], ["Dy", 0.6819, 0.282, 0.7703], ["O", 0.0354, 0.1798, 0.7342], ["O", 0.9425, 0.4806, 0.8977], ["O", 0.0688, 0.8657, 0.8026], ["O", 0.0552, 0.7024, 0.6975], ["O", 0.6627, 0.2073, 0.8145], ["O", 0.1842, 0.8373, 0.6385], ["O", 0.8726, 0.1581, 0.9062], ["Dy", 0.5877, 0.0405, 0.7199], ["Zn", 0.5065, 0.1577, 0.9507], ["Zn", 0.1731, 0.0023, 0.9431], ["Dy", 0.2367, 0.4152, 0.7381], ["Dy", 0.098, 0.2722, 0.8168], ["Zn", 0.4961, 0.7751, 0.7578], ["O", 0.6852, 0.6807, 0.8035], ["Dy", 0.1256, 0.5891, 0.6692], ["Zn", 0.6758, 0.0003, 0.943], ["O", 0.3349, 0.1822, 0.6357], ["Zn", 0.6578, 0.4854, 0.9465], ["Zn", 0.1512, 0.1725, 0.6507], ["O", 0.6962, 0.439, 0.7353], ["O", 0.8314, 0.8076, 0.6896], ["O", 0.2069, 0.262, 0.6871], ["Dy", 0.8134, 0.3075, 0.9271], ["Dy", 0.5296, 0.0159, 0.8347], ["O", 0.5441, 0.8259, 0.9167], ["Dy", 0.4582, 0.6211, 0.8198], ["Dy", 0.3623, 0.8494, 0.9293], ["O", 0.9232, 0.063, 0.7971], ["O", 0.7079, 0.9955, 0.853], ["Zn", 0.8183, 0.0079, 0.6527], ["O", 0.1741, 0.8337, 0.9568]]}, "structure_after_r2scan": {"lattice_angstrom": [[9.567, 5.524, 0.0], [-9.567, 5.524, 0.0], [0.0, 0.0, 47.06]], "sites_fractional": [["Ga", 0.9942, 0.4959, 0.5987], ["Ga", 0.1693, 0.8335, 0.5988], ["Ga", 0.9969, 0.9993, 0.5968], ["Ga", 0.1639, 0.3358, 0.5958], ["Ga", 0.3275, 0.6614, 0.599], ["Ga", 0.3322, 0.1696, 0.5954], ["Ga", 0.4972, 0.5021, 0.5935], ["Ga", 0.6614, 0.8319, 0.5972], ["Ga", 0.5022, 0.0015, 0.5953], ["Ga", 0.6654, 0.3351, 0.5943], ["Ga", 0.8359, 0.6669, 0.5968], ["Ga", 0.833, 0.1686, 0.595], ["N", 0.1636, 0.6645, 0.5846], ["N", 0.3327, 0.0013, 0.5832], ["N", 0.163, 0.166, 0.5829], ["N", 0.3302, 0.502, 0.5819], ["N", 0.4947, 0.8283, 0.5835], ["N", 0.4976, 0.3345, 0.5815], ["N", 0.6693, 0.6702, 0.583], ["N", 0.8295, 0.997, 0.5832], ["N", 0.6661, 0.168, 0.5815], ["N", 0.8339, 0.502, 0.5824], ["N", 0.003, 0.8354, 0.5838], ["N", 0.9986, 0.3353, 0.5821], ["Ga", 0.1662, 0.6661, 0.5424], ["Ga", 0.3327, 0.9997, 0.5415], ["Ga", 0.166, 0.1666, 0.5413], ["Ga", 0.3323, 0.5008, 0.5409], ["Ga", 0.4988, 0.8317, 0.5416], ["Ga", 0.4997, 0.3332, 0.5405], ["Ga", 0.668, 0.668, 0.5413], ["Ga", 0.8327, 0.9992, 0.5414], ["Ga", 0.6666, 0.1668, 0.5406], ["Ga", 0.8344, 0.5008, 0.5412], ["Ga", 0.001, 0.8337, 0.5419], ["Ga", 0.0001, 0.3345, 0.5411], ["N", 0.0, 0.5, 0.5274], ["N", 0.1667, 0.8333, 0.5274], ["N", 0.0, 0.0, 0.5274], ["N", 0.1667, 0.3333, 0.5274], ["N", 0.3333, 0.6667, 0.5274], ["N", 0.3333, 0.1667, 0.5274], ["N", 0.5, 0.5, 0.5274], ["N", 0.6667, 0.8333, 0.5274], ["N", 0.5, 0.0, 0.5274], ["N", 0.6667, 0.3333, 0.5274], ["N", 0.8333, 0.6667, 0.5274], ["N", 0.8333, 0.1667, 0.5274], ["Ga", 0.0, 0.5, 0.4858], ["Ga", 0.1667, 0.8333, 0.4858], ["Ga", 0.0, 0.0, 0.4858], ["Ga", 0.1667, 0.3333, 0.4858], ["Ga", 0.3333, 0.6667, 0.4858], ["Ga", 0.3333, 0.1667, 0.4858], ["Ga", 0.5, 0.5, 0.4858], ["Ga", 0.6667, 0.8333, 0.4858], ["Ga", 0.5, 0.0, 0.4858], ["Ga", 0.6667, 0.3333, 0.4858], ["Ga", 0.8333, 0.6667, 0.4858], ["Ga", 0.8333, 0.1667, 0.4858], ["N", 0.1667, 0.6667, 0.4722], ["N", 0.3333, 1.0, 0.4722], ["N", 0.1667, 0.1667, 0.4722], ["N", 0.3333, 0.5, 0.4722], ["N", 0.5, 0.8333, 0.4722], ["N", 0.5, 0.3333, 0.4722], ["N", 0.6667, 0.6667, 0.4722], ["N", 0.8333, 1.0, 0.4722], ["N", 0.6667, 0.1667, 0.4722], ["N", 0.8333, 0.5, 0.4722], ["N", 0.0, 0.8333, 0.4722], ["N", 1.0, 0.3333, 0.4722], ["Ga", 0.1667, 0.6667, 0.4306], ["Ga", 0.3333, 1.0, 0.4306], ["Ga", 0.1667, 0.1667, 0.4306], ["Ga", 0.3333, 0.5, 0.4306], ["Ga", 0.5, 0.8333, 0.4306], ["Ga", 0.5, 0.3333, 0.4306], ["Ga", 0.6667, 0.6667, 0.4306], ["Ga", 0.8333, 1.0, 0.4306], ["Ga", 0.6667, 0.1667, 0.4306], ["Ga", 0.8333, 0.5, 0.4306], ["Ga", 0.0, 0.8333, 0.4306], ["Ga", 1.0, 0.3333, 0.4306], ["N", 0.0, 0.5, 0.417], ["N", 0.1667, 0.8333, 0.417], ["N", 0.0, 0.0, 0.417], ["N", 0.1667, 0.3333, 0.417], ["N", 0.3333, 0.6667, 0.417], ["N", 0.3333, 0.1667, 0.417], ["N", 0.5, 0.5, 0.417], ["N", 0.6667, 0.8333, 0.417], ["N", 0.5, 0.0, 0.417], ["N", 0.6667, 0.3333, 0.417], ["N", 0.8333, 0.6667, 0.417], ["N", 0.8333, 0.1667, 0.417], ["Ga", 0.0, 0.5, 0.3755], ["Ga", 0.1667, 0.8333, 0.3755], ["Ga", 0.0, 0.0, 0.3755], ["Ga", 0.1667, 0.3333, 0.3755], ["Ga", 0.3333, 0.6667, 0.3755], ["Ga", 0.3333, 0.1667, 0.3755], ["Ga", 0.5, 0.5, 0.3755], ["Ga", 0.6667, 0.8333, 0.3755], ["Ga", 0.5, 0.0, 0.3755], ["Ga", 0.6667, 0.3333, 0.3755], ["Ga", 0.8333, 0.6667, 0.3755], ["Ga", 0.8333, 0.1667, 0.3755], ["N", 0.1667, 0.6667, 0.3619], ["N", 0.3333, 1.0, 0.3619], ["N", 0.1667, 0.1667, 0.3619], ["N", 0.3333, 0.5, 0.3619], ["N", 0.5, 0.8333, 0.3619], ["N", 0.5, 0.3333, 0.3619], ["N", 0.6667, 0.6667, 0.3619], ["N", 0.8333, 1.0, 0.3619], ["N", 0.6667, 0.1667, 0.3619], ["N", 0.8333, 0.5, 0.3619], ["N", 0.0, 0.8333, 0.3619], ["N", 1.0, 0.3333, 0.3619], ["H", 0.3333, 1.0, 0.3402], ["H", 0.1667, 0.1667, 0.3402], ["H", 0.3333, 0.5, 0.3402], ["H", 0.5, 0.8333, 0.3402], ["H", 0.6667, 0.6667, 0.3402], ["H", 0.6667, 0.1667, 0.3402], ["H", 0.8333, 0.5, 0.3402], ["H", 0.0, 0.8333, 0.3402], ["H", 1.0, 0.3333, 0.3402], ["Ga", 0.9998, 0.4979, 0.9969], ["Ga", 0.1686, 0.8341, 0.9978], ["Ga", 0.0008, 0.0015, 0.0002], ["Ga", 0.1673, 0.3331, 0.9998], ["Ga", 0.3334, 0.6665, 0.9994], ["Ga", 0.334, 0.1666, 0.9998], ["Ga", 0.5008, 0.5022, 0.9994], ["Ga", 0.6731, 0.8352, 0.0013], ["Ga", 0.5016, 0.9967, 0.0027], ["Ga", 0.6699, 0.3327, 0.0021], ["Ga", 0.8358, 0.664, 0.0005], ["Ga", 0.836, 0.1684, 0.9991], ["N", 0.1662, 0.6665, 0.0117], ["N", 0.3328, 0.9981, 0.0136], ["N", 0.1683, 0.167, 0.0134], ["N", 0.3344, 0.5012, 0.0131], ["N", 0.5016, 0.8284, 0.0139], ["N", 0.5008, 0.3348, 0.0132], ["N", 0.6698, 0.6664, 0.0139], ["N", 0.8366, 0.0032, 0.014], ["N", 0.669, 0.1653, 0.0144], ["N", 0.838, 0.4995, 0.0138], ["N", 0.003, 0.834, 0.0128], ["N", 0.001, 0.3354, 0.0131], ["Ga", 0.166, 0.6665, 0.0542], ["Ga", 0.3323, 0.9994, 0.0551], ["Ga", 0.1669, 0.1669, 0.055], ["Ga", 0.3335, 0.5002, 0.0548], ["Ga", 0.4999, 0.8319, 0.0554], ["Ga", 0.4997, 0.3337, 0.0549], ["Ga", 0.667, 0.6663, 0.0552], ["Ga", 0.834, 0.0011, 0.0553], ["Ga", 0.6677, 0.1667, 0.0555], ["Ga", 0.835, 0.5003, 0.0551], ["Ga", 0.0009, 0.8336, 0.0547], ["Ga", 0.9999, 0.334, 0.0545], ["N", 0.0, 0.5, 0.0688], ["N", 0.1667, 0.8333, 0.0688], ["N", 0.0, 0.0, 0.0688], ["N", 0.1667, 0.3333, 0.0688], ["N", 0.3333, 0.6667, 0.0688], ["N", 0.3333, 0.1667, 0.0688], ["N", 0.5, 0.5, 0.0688], ["N", 0.6667, 0.8333, 0.0688], ["N", 0.5, 0.0, 0.0688], ["N", 0.6667, 0.3333, 0.0688], ["N", 0.8333, 0.6667, 0.0688], ["N", 0.8333, 0.1667, 0.0688], ["Ga", 0.0, 0.5, 0.1104], ["Ga", 0.1667, 0.8333, 0.1104], ["Ga", 0.0, 0.0, 0.1104], ["Ga", 0.1667, 0.3333, 0.1104], ["Ga", 0.3333, 0.6667, 0.1104], ["Ga", 0.3333, 0.1667, 0.1104], ["Ga", 0.5, 0.5, 0.1104], ["Ga", 0.6667, 0.8333, 0.1104], ["Ga", 0.5, 0.0, 0.1104], ["Ga", 0.6667, 0.3333, 0.1104], ["Ga", 0.8333, 0.6667, 0.1104], ["Ga", 0.8333, 0.1667, 0.1104], ["N", 0.1667, 0.6667, 0.124], ["N", 0.3333, 1.0, 0.124], ["N", 0.1667, 0.1667, 0.124], ["N", 0.3333, 0.5, 0.124], ["N", 0.5, 0.8333, 0.124], ["N", 0.5, 0.3333, 0.124], ["N", 0.6667, 0.6667, 0.124], ["N", 0.8333, 1.0, 0.124], ["N", 0.6667, 0.1667, 0.124], ["N", 0.8333, 0.5, 0.124], ["N", 0.0, 0.8333, 0.124], ["N", 1.0, 0.3333, 0.124], ["Ga", 0.1667, 0.6667, 0.1656], ["Ga", 0.3333, 1.0, 0.1656], ["Ga", 0.1667, 0.1667, 0.1656], ["Ga", 0.3333, 0.5, 0.1656], ["Ga", 0.5, 0.8333, 0.1656], ["Ga", 0.5, 0.3333, 0.1656], ["Ga", 0.6667, 0.6667, 0.1656], ["Ga", 0.8333, 1.0, 0.1656], ["Ga", 0.6667, 0.1667, 0.1656], ["Ga", 0.8333, 0.5, 0.1656], ["Ga", 0.0, 0.8333, 0.1656], ["Ga", 1.0, 0.3333, 0.1656], ["N", 0.0, 0.5, 0.1792], ["N", 0.1667, 0.8333, 0.1792], ["N", 0.0, 0.0, 0.1792], ["N", 0.1667, 0.3333, 0.1792], ["N", 0.3333, 0.6667, 0.1792], ["N", 0.3333, 0.1667, 0.1792], ["N", 0.5, 0.5, 0.1792], ["N", 0.6667, 0.8333, 0.1792], ["N", 0.5, 0.0, 0.1792], ["N", 0.6667, 0.3333, 0.1792], ["N", 0.8333, 0.6667, 0.1792], ["N", 0.8333, 0.1667, 0.1792], ["Ga", 0.0, 0.5, 0.2208], ["Ga", 0.1667, 0.8333, 0.2208], ["Ga", 0.0, 0.0, 0.2208], ["Ga", 0.1667, 0.3333, 0.2208], ["Ga", 0.3333, 0.6667, 0.2208], ["Ga", 0.3333, 0.1667, 0.2208], ["Ga", 0.5, 0.5, 0.2208], ["Ga", 0.6667, 0.8333, 0.2208], ["Ga", 0.5, 0.0, 0.2208], ["Ga", 0.6667, 0.3333, 0.2208], ["Ga", 0.8333, 0.6667, 0.2208], ["Ga", 0.8333, 0.1667, 0.2208], ["N", 0.1667, 0.6667, 0.2344], ["N", 0.3333, 1.0, 0.2344], ["N", 0.1667, 0.1667, 0.2344], ["N", 0.3333, 0.5, 0.2344], ["N", 0.5, 0.8333, 0.2344], ["N", 0.5, 0.3333, 0.2344], ["N", 0.6667, 0.6667, 0.2344], ["N", 0.8333, 1.0, 0.2344], ["N", 0.6667, 0.1667, 0.2344], ["N", 0.8333, 0.5, 0.2344], ["N", 0.0, 0.8333, 0.2344], ["N", 1.0, 0.3333, 0.2344], ["H", 0.3333, 1.0, 0.256], ["H", 0.1667, 0.1667, 0.256], ["H", 0.3333, 0.5, 0.256], ["H", 0.5, 0.8333, 0.256], ["H", 0.6667, 0.6667, 0.256], ["H", 0.6667, 0.1667, 0.256], ["H", 0.8333, 0.5, 0.256], ["H", 0.0, 0.8333, 0.256], ["H", 1.0, 0.3333, 0.256], ["O", 0.8715, 0.4741, 0.7824], ["Zn", 0.1267, 0.0334, 0.8242], ["Zn", 0.47, 0.83, 0.6536], ["O", 0.856, 0.7073, 0.7608], ["Dy", 0.8893, 0.6545, 0.8091], ["O", 0.381, 0.0526, 0.8048], ["O", 0.1215, 0.3938, 0.7801], ["Zn", 0.985, 0.903, 0.7684], ["O", 0.7738, 0.0753, 0.6899], ["O", 0.9723, 0.4778, 0.6376], ["O", 0.256, 0.4783, 0.8431], ["O", 0.4596, 0.1343, 0.863], ["O", 0.569, 0.1969, 0.6861], ["Dy", 0.6085, 0.5588, 0.7623], ["Dy", 0.255, 0.8274, 0.7943], ["Zn", 0.9176, 0.2462, 0.7129], ["Dy", 0.7845, 0.2918, 0.661], ["O", 0.1983, 0.9959, 0.6901], ["Zn", 0.5155, 0.6849, 0.9455], ["Zn", 0.5112, 0.3492, 0.6498], ["O", 0.5865, 0.1287, 0.9166], ["Zn", 0.9881, 0.9159, 0.8802], ["O", 0.2631, 0.2224, 0.8139], ["O", 0.3334, 0.6696, 0.9584], ["O", 0.3791, 0.3495, 0.7404], ["O", 0.2509, 0.542, 0.6999], ["O", 0.4741, 0.4238, 0.8654], ["Dy", 0.9972, 0.6608, 0.9261], ["O", 0.6021, 0.7165, 0.8572], ["O", 0.5299, 0.462, 0.6842], ["Dy", 0.0417, 0.1803, 0.9293], ["Dy", 0.7046, 0.5941, 0.874], ["Dy", 0.2318, 0.8619, 0.7236], ["O", 0.6723, 0.3308, 0.9628], ["Zn", 0.0655, 0.5255, 0.7876], ["O", 0.1623, 0.334, 0.9612], ["O", 0.5083, 0.9972, 0.6339], ["O", 0.6692, 0.9033, 0.7424], ["O", 0.3211, 0.65, 0.6399], ["Dy", 0.4885, 0.2943, 0.8314], ["Dy", 0.0172, 0.8412, 0.665], ["Dy", 0.3283, 0.4608, 0.6662], ["O", 0.113, 0.0485, 0.9071], ["O", 0.1605, 0.0002, 0.7473], ["O", 0.9992, 0.0711, 0.8491], ["Dy", 0.7933, 0.8863, 0.8272], ["Zn", 0.6127, 0.859, 0.8805], ["Dy", 0.9168, 0.5722, 0.7345], ["Zn", 0.3187, 0.425, 0.8792], ["O", 0.3997, 0.8853, 0.6905], ["O", 0.8378, 0.1679, 0.9598], ["O", 0.65, 0.8291, 0.6388], ["Zn", 0.8614, 0.0905, 0.7607], ["O", 0.8869, 0.7793, 0.8498], ["O", 0.9591, 0.3286, 0.8458], ["O", 0.7751, 0.191, 0.746], ["Zn", 0.8197, 0.3667, 0.8335], ["Zn", 0.1768, 0.4943, 0.9413], ["O", 0.425, 0.5961, 0.7696], ["O", 0.0015, 0.4972, 0.9564], ["Dy", 0.6743, 0.6582, 0.6595], ["O", 0.9344, 0.4144, 0.6977], ["O", 0.1922, 0.7242, 0.9005], ["O", 0.1232, 0.687, 0.7583], ["O", 0.1781, 0.4168, 0.903], ["Zn", 0.8411, 0.8224, 0.9445], ["O", 0.5407, 0.3723, 0.7881], ["Dy", 0.3394, 0.1778, 0.7699], ["Zn", 0.527, 0.3228, 0.7128], ["Zn", 0.7746, 0.9159, 0.711], ["Dy", 0.1103, 0.5435, 0.8677], ["O", 0.6682, 0.43, 0.9085], ["O", 0.4021, 0.8884, 0.7533], ["O", 0.5037, 0.9876, 0.964], ["O", 0.4881, 0.1583, 0.7422], ["O", 0.6596, 0.339, 0.633], ["O", 0.1717, 0.3423, 0.6343], ["Zn", 0.1516, 0.1161, 0.7147], ["Zn", 0.8816, 0.153, 0.8668], ["O", 0.8361, 0.6533, 0.9612], ["Zn", 0.5461, 0.253, 0.8928], ["O", 0.5132, 0.5229, 0.9598], ["O", 0.9993, 0.9987, 0.9605], ["O", 0.9906, 0.003, 0.6377], ["O", 0.689, 0.8435, 0.9615], ["Dy", 0.3779, 0.0394, 0.6615], ["O", 0.0869, 0.6313, 0.8237], ["O", 0.832, 0.1677, 0.6334], ["O", 0.3353, 0.1533, 0.9604], ["O", 0.8644, 0.7555, 0.9078], ["O", 0.4975, 0.5094, 0.6323], ["O", 0.4238, 0.8055, 0.8173], ["O", 0.7374, 0.4791, 0.8402], ["O", 0.8454, 0.6816, 0.6362], ["Dy", 0.6764, 0.2868, 0.7707], ["O", 0.0302, 0.1857, 0.7336], ["O", 0.9368, 0.4837, 0.8976], ["O", 0.0757, 0.8711, 0.8036], ["O", 0.0495, 0.7067, 0.6978], ["O", 0.6636, 0.2164, 0.8152], ["O", 0.181, 0.8398, 0.6384], ["O", 0.8605, 0.1539, 0.9064], ["Dy", 0.5779, 0.0429, 0.7198], ["Zn", 0.5038, 0.16, 0.95], ["Zn", 0.1693, 0.0045, 0.9425], ["Dy", 0.23, 0.4166, 0.7382], ["Dy", 0.1043, 0.287, 0.8189], ["Zn", 0.4839, 0.7777, 0.7577], ["O", 0.674, 0.6825, 0.8039], ["Dy", 0.1215, 0.5913, 0.6706], ["Zn", 0.6758, 0.0057, 0.9417], ["O", 0.3348, 0.1849, 0.6355], ["Zn", 0.6561, 0.4887, 0.9462], ["Zn", 0.1509, 0.1727, 0.6512], ["O", 0.6923, 0.4462, 0.7362], ["O", 0.8284, 0.8179, 0.6884], ["O", 0.2102, 0.2625, 0.6876], ["Dy", 0.8091, 0.311, 0.9269], ["Dy", 0.5244, 0.0244, 0.8346], ["O", 0.5396, 0.8278, 0.9164], ["Dy", 0.4528, 0.6277, 0.8197], ["Dy", 0.357, 0.8471, 0.9302], ["O", 0.9242, 0.0236, 0.7908], ["O", 0.7025, 0.0006, 0.852], ["Zn", 0.8155, 0.0095, 0.6526], ["O", 0.1718, 0.8356, 0.9567]]}, "definitions": "The barrier for holes is the channel's valence edge less the insulator's, and that for electrons is the insulator's conduction edge less the channel's. By our own rule, the glass's valence edge passes over one filled level for every 20 anions, which in oxides usually puts it 0.2 to 0.7 eV under the highest, and with nitrogen can put it further. Its conduction edge passes over up to as many empty levels that are spread over fewer than ten atoms.", "run_times": ["r²SCAN and HSE06 on the channel's crystal in our DFT code (4 atoms): 11 s on 16 vCPUs (Intel Xeon).", "melt, quench and vibrations of the glass with PET-MAD, 6 runs (117 atoms): 1,708 to 1,811 s each on 4 vCPUs (AMD EPYC).", "r²SCAN relaxation of the glass in our DFT code, 6 runs (117 atoms): 115 to 1,409 s each on 16 vCPUs (AMD EPYC).", "levels of the glass in our DFT code, once with HSE06 and twice with dielectric-dependent PBE0, 6 runs (117 atoms): 348 to 911 s each on 16 vCPUs (AMD EPYC, Intel Xeon).", "melt and quench of the insulator on the channel with PET-MAD, 10 runs (294 atoms): 773 to 1,813 s each on 16 vCPUs (AMD EPYC, Intel Xeon).", "r²SCAN relaxation of the stack in our DFT code, 10 runs (384 atoms): 349 to 918 s each on 16 vCPUs (AMD EPYC)."]}